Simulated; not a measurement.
{"step": "CH2CH* → CH2* + CH*", "face": "γ-TiAl(110)", "about": "Part of a network of reactions for the thermal atomic layer deposition of TiAl on itself. The slab was cut from the crystal at rev-vdW-DF2's lattice (a = 2.808, c = 4.064 Å), and is 8.4 Å thick, with its lowest 57% of atoms held and Al outermost. Its indices are those of the usual four-atom cell, whose a is √2 times that one. In rev-vdW-DF2 it had the lowest surface energy, by only 1 to 3%, of 8 endings of 5 low-index faces that aren't polar, each in its smallest cell, at chemical potentials midway between those of the film's equilibria with its two neighbouring solids. In rev-vdW-DF2's tests of this slab with Cl, CO and an adatom, a finer k-mesh than the energies' moved an energy of adsorption by up to 0.02 eV (1.3%), a wider cell (where the site was the same) by 0.02 eV (1.4%), and more held layers by 0.09 eV (6.0%), where the percentages are of those energies' mean size. The film is taken to be this form of the crystal, though it may grow in another, or be amorphous. The clean slab has no moment in rev-vdW-DF2, but r²SCAN+rVV10 has a magnetic state that is 5 meV an atom lower, which isn't used.", "method": "Plane-wave PAW DFT in our DFT code. rev-vdW-DF2 made the structures and vibrations, from starts that learned potentials proposed, and r²SCAN+rVV10, optB88-vdW and RPBE are single points on those structures. optB88-vdW is close kin to rev-vdW-DF2, so their agreement shows little, and RPBE has no dispersion, so it binds large fragments too weakly. A star marks what is adsorbed. Each fragment is alone in its cell on a clean face, where a film that grows is crowded and rough. Energies are electronic, with no zero-point energy unless they say so. The slab is Al48Ti36, with its lowest 48 atoms held, in a cell of 1.37 nm² by 22.5 Å, with a dipole correction. Its k-mesh is 2×2 shifted for structures and 3×3 for energies, which are extrapolated from a Gaussian smearing of 0.2 eV. Each energy had a search for lower electronic states. rev-vdW-DF2's also tested for a magnet, and the other methods have spin only where it found one. Wavenumbers are with the slab held still, so by the reduced mass the stretch of a bond to one of its atoms is too low, by up to about half where that atom is much the lighter. Reactants and products are each at their lowest found, and apart, from runs that aren't among those timed here. Atoms count as bonded within 1.22 times the sum of their covalent radii plus 0.1 Å, and hollows of different stacking aren't told apart.", "search": "The learned potential PET-MAD began 18 scans and 40 guesses with the bonds half made, and refined the lowest, which it also tried at 24 other places. Another learned potential climbed from 32 copies of the lowest tops. DFT tried 4 of the lowest paths, and a lower one may exist. Moves between sites and conformers are taken to be faster than the step. One calculator jumped between all these structures, which is the likely cause of any warning on its trajectory's energy.", "known_errors": ["Against 15 barriers of small molecules on Ru, Rh, Ir and NiAl, derived from measurements (three are those of functionals that match molecular beams, one of them RPBE), the mean absolute error was 0.41 eV (46% of the mean size) in rev-vdW-DF2, 0.50 (55%) in r²SCAN+rVV10, 0.35 (39%) in optB88-vdW and 0.16 (18%) in RPBE. On average rev-vdW-DF2 put the 7 from the gas 0.56 eV (77%) too low, the 5 splittings on the surface 0.29 eV (31%) too low and the 3 recombinations 0.28 eV (22%) too high. In rev-vdW-DF2, 29 differences between them of over 0.2 eV (0.87 on average) were 58% off, and 86% had the right sign. So rev-vdW-DF2 missed our pass mark (0.2 eV and 25%, with differences under 50% off and 85% right in sign). RPBE met it. Trends between faces are barely tested. No measured case had a halogen, a precursor or a large ligand, or was on Mo or a silicide.", "A random 162 steps were searched again on PET-MAD alone, about three times as hard and from another seed. In rev-vdW-DF2 its top was over 0.1 eV lower (about 14% of a typical barrier) in 24, and that much higher in 11. Only 10 of the lower ones were converged saddles that lead to the products, and those were at most 0.5 eV lower.", "As a test of the program alone, VASP made r²SCAN+rVV10 single points on the same structures for 1099 steps of smaller fragments without spin. Its barriers differed from our DFT code's by a mean 0.004 eV (0.6% of their mean size), and by at most 0.03."], "outcome": "The top is a saddle that was converged on DFT's forces, with a negative curvature along its mode. DFT relaxations from its two sides gave the structures before and after it. Those could stop at 0.05 eV/Å, so either may be a shelf and no true minimum.", "top_above_the_reactants_eV": {"rev-vdW-DF2": 0.87, "r²SCAN+rVV10": 0.85, "optB88-vdW": 0.85, "RPBE": 0.98, "range": "0.13 eV, 15% of their mean size (0.02 eV without RPBE)"}, "reaction_energy_eV": {"rev-vdW-DF2": -0.7, "r²SCAN+rVV10": -0.83, "optB88-vdW": -0.71, "RPBE": -0.51, "range": "0.32 eV, 47% of their mean size (0.13 eV without RPBE)", "signs": "agree"}, "rates": {"about": "By transition-state theory, at kT/h over the highest in free energy of the top and the two sides, with no tunnelling, diffusion or count of equivalent paths. Where two fragments meet, a constant is per site, and is to be multiplied by both coverages. The adsorbate's atoms vibrate harmonically on a rigid slab, with imaginary modes and those under 50 cm⁻¹ raised to that, which understates the entropy of what is loosely bound.", "°C": [200, 300, 400], "forward": {"rev-vdW-DF2_zero_point_change_to_the_top_eV": -0.09, "rev-vdW-DF2_prefactor_over_the_top_at_300_°C_per_s": "1.1e+13", "log10_rate_constant_per_s": {"rev-vdW-DF2": [4.6, 6.1, 7.2], "r²SCAN+rVV10": [4.8, 6.3, 7.4], "optB88-vdW": [4.8, 6.3, 7.4], "RPBE": [3.5, 5.2, 6.4], "range": [1.3, 1.1, 1.0], "range_without_RPBE": [0.2, 0.2, 0.2]}}, "backward": {"rev-vdW-DF2_zero_point_change_to_the_top_eV": 0.02, "rev-vdW-DF2_prefactor_over_the_top_at_300_°C_per_s": "6.7e+12", "log10_rate_constant_per_s": {"rev-vdW-DF2": [-4.2, -1.2, 0.9], "r²SCAN+rVV10": [-5.3, -2.1, 0.1], "optB88-vdW": [-4.0, -1.1, 1.0], "RPBE": [-3.3, -0.4, 1.5], "range": [2.0, 1.7, 1.4], "range_without_RPBE": [1.3, 1.0, 0.9]}}}, "in_rev-vdW-DF2": {"apart": {"CH2CH*": "C to 2 Al and 2 Ti; H to 1 Ti; C to 1 Al", "CH2*": "C to 2 Al and 2 Ti; H to 1 Ti", "CH*": "C to 2 Al and 2 Ti"}, "along_the_path": {"before": {"eV_against_the_top_on_the_structures_mesh": -0.69, "parting_C1–C3_Å": 1.54, "bonded": "C to 2 Al and 2 Ti; C to 1 Al and 1 Ti"}, "top": {"eV_against_the_top_on_the_structures_mesh": 0.0, "parting_C1–C3_Å": 2.13, "bonded": "C to 2 Al and 2 Ti; C to 2 Al and 1 Ti"}, "after": {"eV_against_the_top_on_the_structures_mesh": -1.13, "parting_C1–C3_Å": 3.09, "bonded": "C to 2 Al and 2 Ti; C to 2 Al"}}, "at_the_top": {"bonds_to_the_slab_Å": {"C1–Al(s)": [2.13, 2.13], "C1–Ti(s)": [2.16, 2.22], "C3–Al(s)": [2.01, 2.22], "C3–Ti(s)": [2.5]}, "own_bonds_Å": {"C1–H2": 1.1, "C3–H4": 1.12, "C3–H5": 1.1}, "bader_charge_e": -2.53, "bader_charges_e": {"C1": -1.51, "H2": 0.04, "C3": -1.08, "H4": -0.03, "H5": 0.05}, "work_function_eV": {"clean": 4.29, "with_it": 4.05}, "d_band_centre_of_the_bonded_atoms_when_clean_eV": 1.13, "largest_move_of_a_slab_atom_Å": 0.19, "wavenumbers_cm-1": "447i 194 268 380 449 474 511 672 691 849 937 1322 2757 2997 3018", "structure_Å": "C1 0.00 0.00 0.44; H2 -0.08 0.27 1.50; C3 1.14 -1.67 1.09; H4 1.88 -1.15 1.76; H5 0.34 -1.99 1.76; Ti(s) 0.06 -1.55 -1.16; Ti(s) -0.01 1.23 -1.34; Al(s) 2.09 0.03 0.02; Al(s) -2.09 -0.17 0.06; Al(s) 2.10 -3.08 0.03"}}, "run_times": ["a search for a fragment's poses with the learned potential PET-MAD (89 atoms): 190 s on 16 vCPUs (AMD EPYC).", "a search for a step's saddles with the learned potential PET-MAD (89 atoms): 745 s on 16 vCPUs (AMD EPYC).", "rev-vdW-DF2 search for a saddle and its ends in our DFT code, with the learned potential PET-MAD choosing the steps, 2 runs (89 atoms): 834 to 1,347 s each on 16 vCPUs (Intel Xeon).", "rev-vdW-DF2 relaxation of a slab in our DFT code (84 atoms): 24 s on 16 vCPUs (AMD EPYC).", "rev-vdW-DF2 single point on a slab in our DFT code, with a search for lower electronic states, 3 runs (84 to 89 atoms): 16 to 666 s each on 16 vCPUs (AMD EPYC, Intel Xeon).", "r²SCAN+rVV10 single point on a slab in our DFT code, with a search for lower electronic states, 2 runs (84 to 89 atoms): 80 to 298 s each on 16 vCPUs (AMD EPYC, Intel Xeon).", "optB88-vdW single point on a slab in our DFT code, with a search for lower electronic states, 2 runs (84 to 89 atoms): 35 to 53 s each on 16 vCPUs (AMD EPYC).", "RPBE single point on a slab in our DFT code, with a search for lower electronic states, 2 runs (84 to 89 atoms): 23 to 112 s each on 16 vCPUs (AMD EPYC, Intel Xeon).", "searches for saddles and their ends with a learned potential, and not DFT (89 atoms): 6 s on one shared H100.", "rev-vdW-DF2 force constants of an adsorbate by finite differences in our DFT code (89 atoms): 388 s on 16 vCPUs (AMD EPYC)."]}